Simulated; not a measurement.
{"material": "amorphous Zr₈₁Sr₁₉ oxide", "nominal_atomic_percent": {"O": 64.41, "Sr": 6.76, "Zr": 28.83}, "how_its_cells_were_made": "The learned potential PET-MAD-S 1.6 cooled 6 melts of about 101 atoms (starting temperature 3700 to 4300 K) at 81 to 260 K/ps, with its pressure corrected to DFT's, to 45% of their starting temperature, and then to 300 K in a few ps. VASP, in r²SCAN+rVV10 without spin, then relaxed each glass's atoms and volume at 0 K. Springs kept the hot anions from pairing. So fast a quench leaves more disorder than a real glass has, and the composition may really crystallise or unmix.", "cell": "Number 6 of 6. One cell's values scatter about the glass's.", "atoms_in_the_cell": {"O": 65, "Sr": 7, "Zr": 29}, "structure": {"method": "A learned potential's quench, last relaxed in r²SCAN+rVV10 by our DFT code.", "cubic_cell_side_angstrom": 11.047, "positions_angstrom": {"O": [[6.28, 10.32, 1.24], [3.24, 9.18, 1.07], [8.65, 6.26, 2.99], [2.79, 10.2, 9.5], [3.53, 4.29, 0.03], [5.05, 3.63, 6.37], [0.04, 5.59, 4.21], [5.7, 0.11, 3.7], [0.08, 0.86, 0.01], [8.26, 7.83, 8.39], [5.87, 4.14, 0.51], [7.7, 9.41, 4.6], [8.76, 4.44, 0.96], [0.48, 8.98, 0.33], [1.6, 4.03, 8.68], [10.08, 8.65, 5.64], [3.84, 1.22, 2.02], [2.09, 8.46, 6.02], [8.72, 9.32, 2.21], [1.9, 6.74, 0.8], [0.62, 6.67, 7.04], [3.86, 8.12, 8.28], [1.72, 6.89, 9.27], [5.59, 0.87, 7.4], [4.68, 9.82, 5.91], [6.73, 6.25, 9.69], [2.25, 7.42, 3.57], [9.84, 5.12, 8.95], [7.5, 4.56, 6.35], [5.67, 4.84, 3.78], [9.27, 6.34, 6.55], [2.65, 3.93, 3.06], [0.2, 10.4, 8.23], [5.76, 9.84, 9.38], [0.56, 4.03, 0.43], [5.63, 1.14, 10.56], [8.91, 0.72, 3.48], [7.94, 10.19, 7.0], [6.35, 6.96, 7.14], [7.99, 1.15, 8.96], [4.49, 7.07, 10.48], [2.71, 1.31, 7.92], [8.99, 9.76, 10.22], [4.64, 2.87, 8.96], [0.19, 2.42, 3.83], [2.92, 1.55, 10.56], [10.42, 3.85, 5.87], [5.16, 8.42, 3.22], [3.97, 5.32, 8.22], [2.6, 2.41, 5.56], [7.26, 6.87, 4.85], [6.9, 1.71, 5.31], [8.44, 0.81, 0.72], [2.82, 9.99, 3.58], [10.31, 0.33, 5.62], [2.09, 4.83, 6.31], [6.47, 6.54, 1.72], [10.86, 1.89, 8.49], [6.33, 2.46, 2.16], [7.06, 3.94, 8.83], [4.06, 6.66, 5.65], [8.78, 2.16, 6.82], [0.23, 10.56, 2.56], [8.46, 3.65, 3.79], [10.88, 8.21, 3.3]], "Sr": [[4.71, 2.53, 4.11], [9.45, 2.89, 10.37], [4.01, 6.05, 2.07], [10.58, 8.19, 9.01], [1.39, 1.93, 1.75], [1.8, 0.05, 5.96], [10.62, 5.86, 1.75]], "Zr": [[6.38, 10.85, 5.7], [3.78, 8.48, 4.76], [7.31, 10.87, 10.3], [10.06, 10.35, 0.79], [8.94, 5.33, 4.79], [4.48, 10.31, 2.24], [2.72, 6.74, 7.35], [5.76, 7.87, 8.92], [9.75, 9.92, 4.0], [1.51, 8.85, 2.22], [6.8, 2.56, 7.3], [5.29, 4.79, 9.75], [7.24, 0.75, 2.4], [9.56, 0.47, 7.67], [0.11, 4.76, 7.47], [1.84, 5.08, 10.51], [4.55, 2.43, 0.53], [1.43, 3.81, 4.56], [4.32, 0.55, 9.06], [7.23, 4.58, 2.05], [9.44, 2.17, 4.86], [8.16, 8.17, 6.37], [1.25, 0.75, 9.39], [2.87, 8.25, 10.29], [0.61, 7.39, 5.0], [8.03, 5.68, 8.18], [5.73, 5.48, 5.63], [7.25, 7.85, 2.92], [3.24, 3.32, 7.4]]}}, "density": {"method": "The volume that VASP's r²SCAN+rVV10 gave after the learned potential's quench.", "known_error": "It was 4% from the measured density (root mean square) in 45 oxide glasses and dense films.", "g_per_cm3": 5.29}, "thermal_conductivity": {"method": "Calculated by the harmonic theory of Allen and Feldman, in r²SCAN+rVV10 without spin, by our plane-wave PAW DFT code. That relaxed the cell's atoms again at its volume, to 0.003 eV/Å, and found its force constants by perturbation theory, at 500 eV and Γ. They were interpolated to 4×4×4 wavevectors, with the long-ranged forces of the Born charges. A mode's diffusivity sums its couplings to the others by the heat flux, and we gave that sum's delta function a Gaussian's standard deviation of 1.1 meV, which is four spacings of the lower half of the modes. The modes have Bose–Einstein statistics, and the structure is frozen at every temperature. Anharmonicity, the long free paths of sound waves, any electrons' heat and a film's interfaces are left out.", "known_error": "It usually reads low, and it failed its check on films. For about 55 bulk oxide glasses at room temperature, it gave a median 0.8 of the measured value, and 0.65 to 1.1 for eight in ten. About a quarter of those were measured as diffusivities, which we multiplied by our own heat capacities. For 19 oxide and nitride films the median was 0.8 too, but that range was 0.5 to 1.6, and it predicted the changes between one laboratory's films no better than assuming none. In–Zn and In–Ga–Zn oxides read 0.45 to 0.75, and no oxide of Hf or Zr could be checked. Other temperatures are nearly unchecked, and the cold values can be much lower still, as Si₃N₄'s was at 100 K.", "cautions": ["Some of these results are doubtful; see the notes after them."], "at_300_k_w_per_m_k": 0.923, "along_x_y_and_z_at_300_k_w_per_m_k": [1.0, 0.895, 0.875], "by_temperature_w_per_m_k": {"100 K": 0.463, "150 K": 0.646, "200 K": 0.774, "250 K": 0.862, "300 K": 0.923, "400 K": 0.997, "500 K": 1.04, "600 K": 1.06}, "notes_on_the_results": {"cautions": ["In this cell, some interpolated modes away from Γ are imaginary, and are left out."]}}, "dielectric_response": {"method": "Perturbation theory in r²SCAN+rVV10 by our DFT code, on a shifted 2×2×2 mesh, with the ions' part from the harmonic modes at Γ. One soft mode can dominate that part in a cell.", "known_error": "These weren't themselves checked against measurements. In 356 oxide cells both constants were a median 2% above those of a method in VASP, whose static constant erred by about 25% against measured oxides. That one was 1.6 to 1.8 times too high for five of nine films with much La or Zr, and only 0.4 to 0.6 of the four highest measured constants, those of Nb₂O₅, SrTa₂O₆, LaLuO₃ and a bismuth borate.", "electronic_dielectric_constant": 4.32, "static_dielectric_constant": 22.0, "mean_born_charges_e": {"O": -2.48, "Sr": 2.64, "Zr": 4.92}}, "notes_on_the_results": {"remarks": ["1 of the 6 melts showed Bragg peaks at first, and ended amorphous only when cooled again, faster."]}, "run_times": ["r²SCAN+rVV10 relaxation, perturbation theory with a field and Allen–Feldman sums in our DFT code (101 atoms): 617 s on 16 vCPUs (AMD EPYC)."]}